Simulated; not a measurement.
{"subject": "Segregation of Sb in place of Si to the Σ11 (113)[1-10] symmetric tilt boundary of NiSi2 (fluorite)", "series": ["Guests in place of Si at the Σ11 (113)[1-10] symmetric tilt boundary of NiSi2 (fluorite), in which the guest changes", "Sb in place of Si at the grain boundaries of NiSi2 (fluorite), in which the boundary changes"], "method": "Plane-wave PAW r²SCAN, at a cutoff of 480 eV, with no spin–orbit coupling, zero-point energy or entropy. The periodic cell has 126 sites and one guest for every 0.72 nm² of the boundary, 8.5 Å from its images. Its size is fixed, and its second boundary, whose atoms are held, is 11.7 Å away. The learned potential PET-MAD proposed forms at the boundary from 41 starts. r²SCAN relaxed 5 of those forms, mostly the likeliest to be lowest. The perfect crystal, in a cell of 96 sites, was searched likewise. Throughout, the perfect crystal included, the guest replaces one Si atom. It may prefer another sort of site, which isn't compared here. A guest beside a vacancy wasn't tried, and a large one may lie lower there. Relaxations ran to 0.015 eV/Å, looser than the program's default, on 5 k-points with a Gaussian smearing of 0.25 eV. Each energy is a single point on 35 k-points, at a smearing of 0.15 eV, with a search for lower electronic states, extrapolated to no smearing. In those the program solves a few k-points and interpolates to the rest, which isn't its default, and the search's trials take a coarser mesh. The other cells' meshes are about as dense. The other methods are such single points on r²SCAN's lowest structures, scaled to their own volume of NiSi2: PBEsol (360 eV, lengths × 1.0007) and RPBE (360 eV, lengths × 1.0174). Neighbours are an element's atoms up to 1.25 times as far as its nearest. A segregation energy is a form's energy less that of the guest's lowest form in the perfect crystal, so a negative one means that the boundary binds it. Whether the guest would dissolve or precipitate isn't tested.", "known_errors": "In our tests on 6 cases in conducting compounds, twice the area moved the lowest segregation energy by 0.03 eV on average (3% of the mean size, and at most 0.05 eV), and the change in the work of separation by 0.02 eV on average (2% of the mean size, and at most 0.03 eV). Harder searches on other potentials found a form over 0.05 eV lower, in the bulk or at the boundary, in 1 of 20 random cases, and on the faces in 1 of 20. The wider cells were of NiAl, RuAl and TiN, the searches were in those, ZrN and TaN, and neither had a silicide or an antisite. ", "lab_check": "Too few measurements could be compared to pass or fail our segregation energies in conducting compounds. Against the only one, a loosely measured free energy in NiAl, r²SCAN bound the guest too strongly, by 438% of the measured size.", "clean_boundary": {"method": "r²SCAN", "crystal": "fluorite", "sigma": 11, "disorientation_deg": 50.48, "energy_J_m2": 0.734, "excess_volume_A": 0.31, "work_of_separation_J_m2": 2.15, "roomiest_hole_radius_A": 2.31, "roomiest_hole_radius_in_the_bulk_A": 2.33, "repeat_in_coincidence_cells": 1, "found_by": "A search of 2,707 trials on interatomic potentials, ranked by the learned PET-MAD, varied the grains' slide, the boundary's number of atoms and its repeat, at the crystal's composition. r²SCAN relaxed the lowest candidates, and this is the lowest of those that ended soundly, or the simplest that ties with it."}, "in_the_perfect_crystal": [{"form": "in place of Si", "r²SCAN": {"site_without_the_guest": {"neighbours": "4 Ni at a mean 2.33 Å and 6 Si at a mean 2.69 Å", "Voronoi_volume_A3": 14.0}, "guest_to_neighbours_A": {"Ni": [2.46, 2.46, 2.46, 2.46], "Si": [2.79, 2.79, 2.79, 2.79, 2.79, 2.79]}, "guest_Voronoi_volume_A3": 16.0, "largest_move_of_the_host_A": 0.13, "guest_Bader_charge_e": 0.29}}], "at_the_boundary": [{"form": "in place of Si, on the plane", "such_places_per_nm2": 4.16, "r²SCAN": {"site_without_the_guest": {"neighbours": "3 Ni at a mean 2.38 Å and 4 Si at a mean 2.54 Å", "Voronoi_volume_A3": 14.8}, "guest_off_that_site_A": 0.58, "guest_to_neighbours_A": {"Ni": [2.54, 2.72, 2.73, 2.74, 2.79], "Si": [2.77, 3.0, 3.03, 3.03, 3.04, 3.06, 3.23, 3.25]}, "guest_Voronoi_volume_A3": 18.9, "largest_move_of_the_host_A": 1.33, "guest_Bader_charge_e": 0.4, "segregation_energy_eV": -1.7}}, {"form": "in place of Si, 1.3 Å from the plane", "such_places_per_nm2": 8.31, "r²SCAN": {"site_without_the_guest": {"neighbours": "4 Ni at a mean 2.37 Å and 6 Si at a mean 2.77 Å", "Voronoi_volume_A3": 14.8}, "guest_to_neighbours_A": {"Ni": [2.45, 2.5, 2.51, 2.56], "Si": [2.78, 2.79, 2.88, 2.88, 3.16, 3.21, 3.31]}, "guest_Voronoi_volume_A3": 17.4, "largest_move_of_the_host_A": 0.85, "guest_Bader_charge_e": 0.28, "segregation_energy_eV": -0.96}}, {"form": "in place of Si, on the plane (the roomiest site)", "such_places_per_nm2": 4.16, "r²SCAN": {"site_without_the_guest": {"neighbours": "3 Ni at a mean 2.36 Å and 4 Si at a mean 2.48 Å", "Voronoi_volume_A3": 15.3}, "guest_off_that_site_A": 0.32, "guest_to_neighbours_A": {"Ni": [2.47, 2.47, 2.65], "Si": [2.54, 2.72, 2.72, 2.74]}, "guest_Voronoi_volume_A3": 17.6, "largest_move_of_the_host_A": 0.35, "guest_Bader_charge_e": 0.17, "segregation_energy_eV": -0.85}}, {"form": "in place of Si, 3.1 Å from the plane", "such_places_per_nm2": 8.31, "r²SCAN": {"site_without_the_guest": {"neighbours": "4 Ni at a mean 2.32 Å and 5 Si at a mean 2.70 Å", "Voronoi_volume_A3": 14.5}, "guest_to_neighbours_A": {"Ni": [2.39, 2.42, 2.49, 2.51], "Si": [2.74, 2.77, 2.79, 2.85, 2.93, 3.26, 3.28]}, "guest_Voronoi_volume_A3": 16.4, "largest_move_of_the_host_A": 0.2, "guest_Bader_charge_e": 0.34, "segregation_energy_eV": -0.56}}, {"form": "in place of Si, 2.1 Å from the plane (the tightest site)", "such_places_per_nm2": 8.31, "r²SCAN": {"site_without_the_guest": {"neighbours": "4 Ni at a mean 2.35 Å and 6 Si at a mean 2.70 Å", "Voronoi_volume_A3": 14.1}, "guest_to_neighbours_A": {"Ni": [2.46, 2.47, 2.5, 2.51], "Si": [2.7, 2.7, 2.84, 2.87, 2.88, 2.94]}, "guest_Voronoi_volume_A3": 16.2, "largest_move_of_the_host_A": 0.25, "guest_Bader_charge_e": 0.24, "segregation_energy_eV": -0.42}}], "lowest_form": {"segregation_energy_eV": {"r²SCAN": -1.7, "PBEsol": -1.72, "RPBE": -1.55}, "agreement": "The methods agree on the sign. In r²SCAN, PBEsol and RPBE the boundary binds the guest. They span 0.17 eV, or 10% of the largest."}, "cohesion": {"method": "The cell is parted at the weakest cut that was found for the clean boundary (others may be as weak) by 13 Å of vacuum, with a dipole correction, and relaxed. The change in the work of separation is the guest's energy on the faces less that in its lowest form at the boundary (Rice and Wang's measure), so a positive one strengthens it and a negative one embrittles it. This is ideal brittle parting, with no plasticity, and it matters only as far as the guest gathers there. r²SCAN relaxed 5 of the potential's forms on the faces.", "lab_check": "Too few measurements could be compared to pass or fail our changes to cohesion in conducting compounds. r²SCAN had the right sign for 0 of 2 guests that mechanical tests find to strengthen NiAl's boundaries, or for 2 of 2 with the guest left where the cut finds it. No other compound was checked.", "with_the_guest_in_its_lowest_form_on_or_just_under_either_face": {"form": "in place of Si, 0.3 Å beyond the outermost plane of a face that ends in Ni and Si", "r²SCAN": {"site_without_the_guest": {"neighbours": "2 Ni at a mean 2.34 Å and 3 Si at a mean 2.60 Å"}, "guest_off_that_site_A": 0.35, "guest_to_neighbours_A": {"Ni": [2.56, 2.59], "Si": [2.76, 2.76, 2.96]}, "largest_move_of_the_host_A": 0.1, "guest_Bader_charge_e": 0.17, "change_in_work_function_eV": -0.31, "segregation_energy_eV": -2.88}, "change_in_work_of_separation_eV_per_guest": {"r²SCAN": -1.18, "PBEsol": -0.88, "RPBE": -0.87}, "at_this_coverage": {"r²SCAN": {"J_m2": -0.26, "percent_of_the_clean_work": -12.2}}, "agreement": "The methods agree on the sign. In r²SCAN, PBEsol and RPBE it lowers the work of separation of the boundary. They span 0.31 eV, or 26% of the largest."}, "with_the_guest_left_where_that_cut_finds_it": {"form": "in place of Si, in the outermost plane of a face that ends in Ni and Si", "r²SCAN": {"site_without_the_guest": {"neighbours": "3 Ni at a mean 2.43 Å and 5 Si at a mean 2.69 Å"}, "guest_off_that_site_A": 0.5, "guest_to_neighbours_A": {"Ni": [2.54, 2.75, 2.75], "Si": [2.72, 2.73, 3.03, 3.04, 3.26]}, "largest_move_of_the_host_A": 0.29, "guest_Bader_charge_e": 0.12, "change_in_work_function_eV": -0.19, "segregation_energy_eV": -2.44}, "change_in_work_of_separation_eV_per_guest": {"r²SCAN": -0.74, "PBEsol": -0.5, "RPBE": -0.53}, "at_this_coverage": {"r²SCAN": {"J_m2": -0.16, "percent_of_the_clean_work": -7.6}}, "agreement": "The methods agree on the sign. In r²SCAN, PBEsol and RPBE it lowers the work of this parting, which isn't the easiest. They span 0.24 eV, or 32% of the largest."}}, "structure": {"about": "The lowest form at the boundary, relaxed in r²SCAN, in Å, from the guest outwards. The boundary is normal to z.", "cell": [[5.713, -6.316, 0.0], [5.713, 6.316, 0.0], [0.0, 0.0, 23.364]], "atoms": "Sb 0.00 0.00 0.00; Ni 0.04 -2.54 0.01; Ni 1.81 0.38 -1.99; Ni -1.89 0.41 -1.93; Ni 1.82 0.34 2.02; Si 2.43 1.32 0.02; Ni -1.96 0.33 1.96; Si 1.93 -1.87 -1.35; Si 1.93 -1.88 1.36; Si -2.64 1.49 -0.04; Si -1.93 -1.92 -1.34; Si -1.85 -2.04 1.34; Si -0.06 0.87 3.11; Si -0.05 0.92 -3.12; Si 1.89 2.62 2.15; Si -3.76 -0.48 0.78; Si 1.89 2.68 -2.10; Si -1.95 2.67 2.07; Si -1.90 2.74 -2.10; Si -0.03 -3.59 -2.11; Ni 1.96 3.69 0.04; Si 0.02 -3.67 2.09; Si 4.32 -0.12 -0.03; Ni -1.93 3.89 -0.01; Si 1.86 -0.83 -3.88; Si -1.93 -0.81 -3.85; Si 1.86 -0.87 3.90; Si -1.91 -0.87 3.89; Si -0.03 4.26 1.31; Si 0.04 4.37 -1.32; Ni -0.04 3.21 3.36; Ni -0.01 3.27 -3.37; Si 0.67 -4.84 -0.04; Si 3.77 0.88 -3.05; Si 3.80 0.82 3.04; Ni 1.88 -3.09 -3.36; Ni -1.93 -3.08 -3.36; Si -3.84 0.87 -3.02; Ni -1.89 -3.15 3.36; Ni 1.89 -3.15 3.37; Si -3.85 0.84 3.12; Ni -0.04 -0.28 -5.16; Ni -0.04 -0.32 5.17; Si -0.02 -2.54 -4.58; Si -0.01 -2.58 4.60; Si -0.03 2.00 5.37; Si -0.02 2.04 -5.36; Si 1.89 3.73 4.57; Si 1.89 3.78 -4.58; Si -1.94 3.74 4.59; Si -1.93 3.78 -4.58; Ni -0.06 -5.95 -1.90; Ni 0.02 -6.04 1.87; Ni 3.77 -0.28 -5.13; Ni 3.78 -0.32 5.14; Ni -3.84 -0.28 -5.12; Ni -3.84 -0.33 5.14; Si 1.87 0.28 -6.33; Si 1.87 0.25 6.34; Si -1.95 0.28 -6.33; Si -1.94 0.25 6.35; Si -0.04 5.46 3.88; Si -0.03 5.52 -3.85; Si 3.79 2.02 -5.35; Si 3.79 1.98 5.37; Si -3.83 2.02 -5.35; Si -3.82 1.99 5.39; Si -0.04 -1.48 -7.11; Ni 1.88 2.56 6.55; Ni 1.88 2.59 -6.54; Ni -1.93 2.59 -6.54; Si -0.04 -1.51 7.14; Ni -1.92 2.56 6.56; Ni -0.02 -3.73 -6.54; Ni -0.02 -3.76 6.56; Si 3.77 -1.48 -7.10; Si 3.77 -1.50 7.12; Si -3.84 -1.48 -7.09; Si -3.84 -1.50 7.12; Si -0.03 3.11 -7.82; Si -0.02 3.10 7.84; Ni 1.86 -0.94 -8.33; Ni 1.86 -0.95 8.34; Ni -1.95 -0.94 -8.33; Ni -1.95 -0.95 8.35; Si 1.88 -3.21 -7.81; Si -1.93 -3.21 -7.81; Si 1.88 -3.22 7.84; Si -1.93 -3.22 7.83; Si -0.03 -6.04 -6.32; Si -0.03 -6.07 6.34; Si -1.90 1.42 -8.61; Si 1.91 1.42 -8.61; Si 1.91 1.41 8.63; Si -1.90 1.40 8.64; Si -0.07 -0.40 -9.58; Si -0.06 -0.41 9.60; Ni -0.04 5.38 -8.32; Si 0.01 -4.90 -8.61; Ni 0.03 1.93 -9.73; Ni -0.04 5.37 8.34; Si 0.01 -4.92 8.64; Ni 0.03 1.93 9.75; Si 3.75 -0.40 -9.58; Si 3.75 -0.41 9.60; Si -3.88 -0.41 -9.59; Si -3.87 -0.41 9.61; Ni -3.78 1.93 -9.73; Ni -3.78 1.93 9.75; Ni 3.84 1.93 -9.73; Ni 3.84 1.93 9.75; Si 1.74 -2.12 -10.34; Si 1.74 -2.12 10.36; Si -2.06 -2.12 -10.34; Si -2.06 -2.12 10.36; Si -0.16 4.19 -10.34; Si -0.16 4.19 10.36; Si -0.63 0.92 -11.67; Ni -0.18 -1.54 -11.67; Si 1.30 2.42 -11.67; Si 3.17 0.92 -11.67; Si -2.51 2.42 -11.67; Ni 3.63 -1.54 -11.67; Si -0.60 -3.90 -11.67; Ni -3.99 -1.54 -11.67; Si -4.44 0.92 -11.67"}, "run_times": ["relaxations with the learned potential PET-MAD, which propose the guest's sites, 3 runs (96 to 126 atoms): 75 to 239 s each on 16 vCPUs (AMD EPYC, Intel Xeon).", "r²SCAN relaxation, 17 runs (96 to 126 atoms): 52 to 720 s each on 8 vCPUs (AMD EPYC, Intel Xeon).", "r²SCAN single point, with a search for lower electronic states, in the DFT code, 2 runs (96 atoms): 416 to 427 s each on 8 vCPUs (AMD EPYC).", "PBEsol stresses of the perfect crystal, for its lattice, in the DFT code (3 atoms): 6 s on 16 vCPUs (AMD EPYC).", "PBEsol single point, with a search for lower electronic states, in the DFT code, 4 runs (96 to 126 atoms): 155 to 369 s each on 8 vCPUs (AMD EPYC).", "RPBE stresses of the perfect crystal, for its lattice, in the DFT code (3 atoms): 6 s on 16 vCPUs (AMD EPYC).", "RPBE single point, with a search for lower electronic states, in the DFT code, 4 runs (96 to 126 atoms): 210 to 616 s each on 8 vCPUs (AMD EPYC, Intel Xeon).", "r²SCAN single point, with a search for lower electronic states, in the DFT code (126 atoms): 53 s on one H200.", "r²SCAN single point, with a search for lower electronic states, in the DFT code, 7 runs (126 atoms): 368 to 1,490 s each on 16 vCPUs (AMD EPYC, AMD EPYC 9755, Intel Xeon, Intel Xeon 6975P-C).", "r²SCAN single point, with a search for lower electronic states, in the DFT code (126 atoms): 47 s on one H100.", "PBEsol single point, with a search for lower electronic states, in the DFT code, 2 runs (126 atoms): 323 to 411 s each on 16 vCPUs (Intel Xeon).", "PBEsol single point, with a search for lower electronic states, in the DFT code (126 atoms): 24 s on one H100.", "RPBE single point, with a search for lower electronic states, in the DFT code, 2 runs (126 atoms): 268 to 332 s each on 16 vCPUs (Intel Xeon).", "RPBE single point, with a search for lower electronic states, in the DFT code (126 atoms): 24 s on one H100."]}